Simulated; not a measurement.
{"formula": "Ca6CuZn5", "space_group": "Cmmm", "property": "orbital make-up of the electronic states", "method": {"name": "r²SCAN, with Löwdin's projections of the states", "program": "our DFT code", "known_error": "In our tests on 61 crystals, our DFT code and VASP agreed within 0.05 eV on a centre and 1 point on a share nine times in ten, but another choice of orbitals often changes a share by 10 to 60% of itself, and typically moves a centre by 0.1 eV, or by 0.3 for an early metal's d and 0.7 for a metal's p."}, "notes": ["Our DFT code projects the states on free atoms' orbitals, made orthogonal by Löwdin's method, and our own script averages over energy, so counts and shares are approximate.", "A shell's centre is the mean energy of the middle 80% of its filled states, over all its element's atoms, and its marks are the means around their 10% and 90% points. Its count includes its share of the bonds, so a formally empty shell has one too.", "In our tests against measurement (in arXiv:1505.05245 and arXiv:2007.11150), r²SCAN put the d states of Zn and Cd 1.6 to 3.2 eV too high.", "Energies are from the Fermi level, and states are counted down to −12 eV, or −17 for Zn 3d. A shell may have gaps between its marks, so its centre is a mean and needn't be a level. Weight in a distant band can pull a mark far out, and the centre too.", "Densities of states are of both spins, and are converged to about 5%, except beside narrow peaks and in dips. Those at the Fermi level are averaged over about 0.1 eV, so beside a steep edge they take in its tail.", "The empty d shell of Ca is projected on for the shares, and not for the counts.", "The d shell of Ca is wide enough to take in part of the neighbours' states, so its weight at the Fermi level can be too high."], "caution": "Some of these results are doubtful; see the notes after them.", "values": {"filled_shells": {"Cu 3d": {"electrons_per_atom": 9.9, "centre_eV": -2.62, "lower_mark_eV": -2.7, "upper_mark_eV": -2.5}, "Zn 3d": {"electrons_per_atom": 10.0, "centre_eV": -7.17, "lower_mark_eV": -7.2, "upper_mark_eV": -7.1}}, "states_at_the_fermi_level_per_eV_per_atom": 0.62, "mean_states_per_eV_per_atom_in_ranges_from_the_fermi_level": {"−1.5 to 0 eV": 0.53, "−0.3 to 0 eV": 0.72, "0 to 0.3 eV": 0.58, "0 to 1.5 eV": 0.5}, "shares_at_the_fermi_level_percent": {"Ca 3d": 50, "Cu 3d": 1, "the rest": 49}, "states_at_the_fermi_level_per_eV_per_atom_of_its_element": {"Ca 3d": 0.62, "Cu 3d": 0.07, "Zn 3d": 0.005}}, "structure": {"cell": {"a": 5.142, "b": 15.435, "c": 7.254}, "sites": [["Ca", "4k", 0, 0, 0.245], ["Ca", "8n", 0, 0.3357, 0.2479], ["Cu", "2b", 0.5, 0, 0], ["Zn", "2c", 0.5, 0, 0.5], ["Zn", "4i", 0, 0.1717, 0], ["Zn", "4j", 0, 0.1672, 0.5]], "relaxed_in": "r²SCAN", "starting_structure": "a calculated one from the Alexandria database"}, "ground_state": {"method": "r²SCAN", "program": "our DFT code", "energy_above_hull_meV_per_atom": 45, "magnetic_order": "none"}, "notes_on_the_results": {"notes": ["Within 1.5 eV of the Fermi level the density of states, per eV and atom and averaged over about 0.1 eV, is highest (0.88) at −0.40 eV. It stays above half of that from −0.78 to +1.33 eV. Within 1.5 eV of the Fermi level it is lowest (0.23) at the lower end of that range.", "The rest of the states lies in shells that aren't named, such as most elements' outer s, or in no orbital, as between the atoms. At the Fermi level it is so large that the named shells are a poor description. Most metals' empty p shells aren't projected on, so their neighbours' counts and shares take in part of that weight."]}, "run_times": {"this_property": ["Our DFT code, r²SCAN single point with density of states, 2 runs (12 atoms, 245 k-points, 1,764-point k-mesh for the density of states): 41 to 45 s each on 16 vCPUs (AMD EPYC).", "Of these, the runs added for the analysis of the shells (methods run: r²SCAN) used 11 vCPU-minutes.", "Of these, the runs added for the analysis of the Fermi level (methods run: r²SCAN) used 12 vCPU-minutes.", "A calculation may also rest on runs that weren't added for it."]}}